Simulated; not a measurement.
{"formula": "NbNi9Si2", "space_group": "P4/mmm", "property": "Bader charges", "method": {"name": "r²SCAN, with Bader's analysis of the density", "program": "our DFT code", "known_error": "In our tests on over 100 crystals, our DFT code's and VASP's mean charges of an element differed by 0.01 e in the median, and by about 0.3 e at most, in perchlorates, where our DFT code's match a calculation with all the electrons."}, "notes": ["Sites are numbered by element in the order of the structure's list, and are given only where an element's atoms differ by 0.05 e or more.", "A Bader charge is not an oxidation state: in a salt it's usually smaller, and in an alloy it also counts how the atoms share the space.", "Our own script averages the atoms' charges, and gives any maximum of the density on a bond between two like atoms of a non-metal or metalloid to those atoms.", "Electrons between the atoms, as in an electride, count as an atom's unless the density has a maximum there."], "structure": {"cell": {"a": 3.544, "c": 10.473}, "sites": [["Nb", "1a", 0, 0, 0], ["Ni", "1c", 0.5, 0.5, 0], ["Ni", "2e", 0, 0.5, 0.5], ["Ni", "2h", 0.5, 0.5, 0.3381], ["Ni", "4i", 0, 0.5, 0.1761], ["Si", "2g", 0, 0, 0.3408]], "relaxed_in": "r²SCAN", "starting_structure": "a calculated one from the Alexandria database"}, "values": {"mean_charges_e": {"Nb": 1.28, "Ni": -0.23, "Si": 0.38}, "charges_of_unlike_sites_e": {"Ni1": -0.43, "Ni2": -0.16, "Ni3": -0.11, "Ni4": -0.26}, "mean_basin_volumes_Å3": {"Nb": 11.8, "Ni": 10.8, "Si": 11.2}}, "ground_state": {"method": "r²SCAN", "program": "our DFT code", "energy_above_hull_meV_per_atom": 21, "magnetic_order": "none"}, "run_times": {"this_property": ["Our DFT code, r²SCAN single point with Bader charges (12 atoms, 726 k-points): 49 s on 4 vCPUs (AMD EPYC)."]}}